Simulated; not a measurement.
{"film": "amorphous In–Ga–Zn oxide (In:Ga:Zn = 1:3:2)", "defect": "one added H", "series": "Added H atoms in amorphous In–Ga–Zn oxide (In:Ga:Zn = 1:3:2), from site to site", "method": "Plane-wave PAW DFT in our DFT code, at the one k-point (¼, ¼, ¼) and at the film's own fixed lattice. r²SCAN found the structures, with the middle of a smooth cutoff at 330 eV in the searches and then at 540 eV. HSE06, DD-PBE0 and HISS are single points at those structures, at 510 eV. DD-PBE0 has 1/ε∞ = 0.294 of exact exchange, by the film's calculated ε∞, and HISS is a double range-separated hybrid. An even number of electrons was relaxed without spin, and then tested for a lower magnetic state in r²SCAN, but in the hybrids only at saddles with a narrow gap. \"HSE06, relaxed\" is no single point, but has each structure converged again in HSE06. At each charge DFT relaxed starting structures about the site, and for a full shell that stayed there a learned potential proposed more. The lowest form at the site was taken, which needn't be the lowest in the cell. Where hops were searched, it then settled, step by step, into any lower minimum that it reaches with its electrons kept, either over less than 0.2 eV or, if that minimum is no hop away, by a way no higher than its lowest hop. Values are for the settled form unless they say otherwise. H was searched throughout one sphere, of radius 3.5 Å about an O, so its forms lie at different places. At +1 it's a hydroxyl. At −1 it was searched as H⁻ on metal, and separately as a hydroxyl beside two electrons that metals trap within 4.2 Å of the H, and a level takes the lower of those in each method unless it says otherwise. That second search mostly began by drawing two metals together as the O between them made way. It had no learned potential, hops or settling, so how fast its form arises is unknown, and charge 0 wasn't started from it. A formation energy has the Fermi level at the conduction edge, counts O from ½O₂ and H from ½H₂ at rest, and has Kumagai and Oba's correction for a charge's images. A level (q/q′) is the Fermi level at which those charges tie. Levels are counted from the same method's conduction edge in the perfect cell, with its atoms at rest, so a negative one is in the gap and a positive one in the band. That edge is at Γ, from a 2×2×2 mesh. Electrons that spread over more than a quarter of the atoms are the band's, and give no value. Atoms' shares and charges, lengths and harmonic wavenumbers are r²SCAN's. A free energy adds the ideal gas and three modes for each atom that comes or goes, and no other change in the film's vibrations or edges. To see whether the glass itself had relaxed, each full shell's form was undone, with any missing O put back in the best of up to 25 holes. A form one hop away wasn't, and may include such a gain. It's the end of one of the lowest few hops, and others may end lower. In, Ga and Zn count as bonded to O within 2.65, 2.35 and 2.5 Å, and to H within 2.45, 2.2 and 2.25. A bond to O is broken or made if it passes that by 0.15 Å on both sides. Coordinates are in Å from the O, the vacant site, the H or the middle of two H.", "film's_making": "The film is modelled by 8 cubic, periodic and stoichiometric cells of 168 atoms, with no surface and no hydrogen of their own. A learned potential cooled each from a melt, at 10 K/ps from 1,900 to 700 K, at no pressure. r²SCAN relaxed the cells to zero pressure, though a cube keeps a shear stress of about 1 GPa, and aged them: it put a vacancy (neutral, and +2) or a proton at each O, or a hydride beside each metal atom, relaxed, undid that and relaxed again, and kept any form that was over 0.04 eV lower with no O–O or metal–metal bond. A wider search can still find lower ones. A sputtered or ALD film isn't made so, and its structure may differ.", "known_errors": "At 34 sites r²SCAN's search was repeated with twice the effort and another seed. Of their 60 forms, 49 kept their energy within 0.05 eV. Seven came out lower, by up to 0.4 eV (about 30% of r²SCAN's gap), and four higher, by up to 0.75. Forms in five compositions were relaxed again in cells eight times as large, in r²SCAN at the lower cutoff and with no new search. Some bare vacancies then gave their electrons to the band, and fell by 0.4 to 1.5 eV (30% of r²SCAN's gap or more), so the small cell can hold forms that a film wouldn't. They were all three neutral ones whose filled level lay within 0.3 eV of the conduction edge, three of 13 from there to 0.7, and seven of nine at +1 within 0.6, but none of 13 deeper forms. With electrons kept at the defect, 39 levels moved by 0.05 eV (root mean square; 4% of that gap), and 81 formation energies by 0.06, but 20 others, in which more than five atoms move over 0.5 Å, by 0.18 (15%). At the same structures, 16 r²SCAN levels differed in VASP by 0.04 eV, and 40 formation energies by 0.07 (root mean squares; 3 and 5% of the gap). From each method's conduction edge, 29 levels lay on average 0.57 eV higher in r²SCAN than in the RPA with G₀W₀'s edge, and 0.40 higher in HSE06 (19 and 14% of G₀W₀'s gap). DD-PBE0's and HISS's differed from the RPA's by 2 and 5% of it (root mean squares), though their gaps are 17% wider. Those tests were made before the hydroxyl was searched at −1. With about twice the starts its energy stayed within 0.05 eV at 17 of 24 sites, fell at six, by up to 0.3 eV (about 25% of r²SCAN's gap), and rose at one, by 0.4. A site then also starts from the whole cell's other minima, which lowered about one in eight, by a median of 0.3 eV and up to 1.2. Others may be missed by as much. In cells eight times as large, 20 forms with two electrons trapped beside one H were relaxed again too. Five of the nine whose filled level lay over r²SCAN's conduction edge or within 0.3 eV of it gave them to the band, but none of 11 deeper ones. With their electrons kept, their levels moved by 0.05 eV (root mean square; 3% of r²SCAN's gap). With the hydroxyl, 13 r²SCAN levels differed in VASP by 0.02 eV (2% of the gap), and 11 lay on average 0.57 eV over the RPA's, HSE06's 0.36 over, DD-PBE0's 0.04 under and HISS's 0.06 over (19, 12, 1 and 2% of G₀W₀'s gap). The correction for images puts its whole charge at the H, which by a model of two point charges lowers its level by about 0.02 eV.", "lab_check": "We found no measured thermodynamic level or formation energy of this defect in an amorphous film, so those and their trends with composition are unchecked. r²SCAN and HSE06 make H a shallow donor in crystalline ZnO, In₂O₃ and β-Ga₂O₃, as H or muonium is observed to be, while DD-PBE0 and HISS put its (+1/−1) level 0.3 eV under β-Ga₂O₃'s conduction edge. In dense amorphous InGaZnO₄ each method makes the lowest H⁺ stabler than the lowest H⁻ up to the conduction edge, in all eight cells, and in HSE06 no neutral atom was stable at any of 58 sites, as measured carriers and muons imply. A hydroxyl beside two trapped electrons, which was searched after that check, is stabler than the cell's lowest H⁺ at the edge in one of them in DD-PBE0 and HISS, and in none in r²SCAN or HSE06. With no bar set, H⁻'s filled level there (at the 50 or so sites where it stood out from the valence band) was on average 27% shallower in HSE06 than a measured state that grows with H but may be OH's, and 3 to 6% deeper in HISS and DD-PBE0. Five of hydrogen's harmonic wavenumbers in crystalline ZnO and In₂O₃ were 5.3% from measured ones in r²SCAN (root mean square, with the stretches' anharmonicity taken out), which just misses our bar of 5%. HSE06's gap of amorphous InGaZnO₄ is 21% under measured ones, and DD-PBE0's and HISS's are 8 to 9% over.", "cell": {"atoms": "In12 Ga36 Zn24 O96", "side_Å": 12.77, "film's_density_g/cm³": 5.48}, "site": "cell 6, site 134, an O that was chosen at random, apart from its cell's others", "cell's_gap_eV": {"r²SCAN": 1.71, "HSE06": 2.84, "DD-PBE0": 3.98, "HISS": 3.83, "HSE06, relaxed": 2.96}, "calculated_static_permittivity_in_the_correction": 11.3, "charges": [{"charge": "+1", "starting_structures": "58, of which 12 went to another place or bonding", "hydrogen_is": "a hydroxyl", "hydrogen": [{"nearest_O_Å": 0.975, "next_O_Å": 2.15, "between_those_O_Å": 3.08, "nearest_O's_metals": "Ga at 1.87 Å (4 O), In at 2.20 Å (5 O)", "Bader_charge_e": 0.61}], "from_the_chosen_site_Å": 2.98, "film's_change": {"furthest_move": "O by 0.73 Å", "move_over_0.5_Å": "1 O", "bonds_broken": "2 Zn–O"}, "atoms_within_3.5_Å_xyz": "H 0.00 0.00 0.00; O 0.52 -0.68 -0.47; O -0.71 1.98 0.47; O -0.22 -1.06 2.11; Ga 1.41 -0.09 -2.00; In 1.29 -2.01 1.10; Ga -0.80 2.17 -1.34; O 0.87 1.67 -2.03; O -2.03 0.83 -1.84; Zn 1.18 2.38 1.10; O -2.72 -0.02 1.10; Ga -1.98 -1.40 2.04; Ga -3.23 0.13 -0.65; O 2.75 1.26 1.60", "H's_wavenumbers_cm⁻¹": [3565, 1023, 713], "formation_energy_eV": {"r²SCAN": -0.56, "HSE06": -0.33, "DD-PBE0": 0.12, "HISS": -0.02, "HSE06, relaxed": -0.28}, "of_which_the_images'_correction_in_r²SCAN_eV": 0.13, "to_add_for_a_free_energy_eV": {"for its H, against 0.05 bar of H₂": {"100 °C": 0.45, "250 °C": 0.57}}}, {"charge": "0", "searched_without": "any start from the hydroxyl beside trapped electrons, which with one electron may be a form too, and the lowest", "starting_structures": "2, of which 2 gave electrons to the conduction band", "no_form": "r²SCAN found none here, and the hybrids weren't tried."}, {"charge": "−1", "searched_as": "H⁻ on metal", "starting_structures": "45, of which 8 went to another place or bonding and 5 gave electrons to the conduction band", "hydrogen_is": "H on metal", "hydrogen": [{"nearest_O_Å": 2.35, "its_metals": "Ga at 1.83 Å (4 O), In at 2.10 Å (5 O)", "Bader_charge_e": -0.52}], "from_the_chosen_site_Å": 2.93, "film's_change": {"furthest_move": "O by 0.28 Å"}, "atoms_within_3.5_Å_xyz": "H 0.00 0.00 0.00; Ga 0.83 -0.17 1.61; In -2.05 0.35 0.29; O -1.07 -0.23 2.08; Ga -0.25 -2.43 -0.56; O 1.54 1.05 -1.75; O 2.40 -0.65 0.58; Zn 1.14 2.31 -0.24; O 1.09 1.72 1.63; Ga 2.24 -0.56 -1.22; O -1.94 -1.76 -0.15; O 0.94 -1.79 -1.79; O 0.24 -2.61 1.21; O -2.60 0.63 -1.67; O -0.59 3.14 -0.59; Zn -1.65 -2.31 1.87", "H's_wavenumbers_cm⁻¹": [1191, 1062, 682], "highest_filled_Kohn–Sham_level_with_over_8%_on_H,_where_near_or_over_the_valence_edge_eV": {"r²SCAN": -1.26, "HSE06": -2.15, "DD-PBE0": -3.22, "HISS": -2.92, "HSE06, relaxed": -2.2}, "formation_energy_eV": {"r²SCAN": 1.07, "HSE06": 0.91, "DD-PBE0": 0.44, "HISS": 0.58, "HSE06, relaxed": 0.88}, "of_which_the_images'_correction_in_r²SCAN_eV": 0.14, "to_add_for_a_free_energy_eV": {"for its H, against 0.05 bar of H₂": {"100 °C": 0.3, "250 °C": 0.42}}}, {"charge": "−1", "searched_as": "a hydroxyl beside two trapped electrons", "starting_structures": "90, of which 25 gave electrons to the conduction band, 22 went to another place or bonding and 6 trapped their charge elsewhere in the film", "hydrogen_is": "a hydroxyl", "hydrogen": [{"nearest_O_Å": 0.965, "next_O_Å": 2.18, "between_those_O_Å": 3.12, "nearest_O's_metals": "Zn at 2.00 Å (5 O), In at 2.26 Å (4 O)", "Bader_charge_e": 0.55}], "trapped_electrons": {"of_the_highest_filled_level": "Ga with 3 O has 25% (and gains 0.76 e), In with 4 O has 13% (and gains 0.36 e)", "closest_of_those_metals": "Ga–In at 2.68 Å, against 3.44 in the perfect film"}, "from_the_chosen_site_Å": 2.74, "film's_change": {"furthest_move": "O by 1.49 Å", "move_over_0.5_Å": "1 O and 1 Ga", "bonds_broken": "1 In–O, 1 Ga–O and 1 Zn–O"}, "atoms_within_3.5_Å_xyz": "H 0.00 0.00 0.00; O 0.26 -0.92 0.15; O -0.78 1.82 -0.92; Ga -2.05 1.23 0.26; Zn 0.99 -1.53 -1.61; In 2.18 -0.72 1.33; O -1.50 1.10 2.00; O -2.88 -0.26 -0.42; O -0.78 -0.47 -2.79; Ga 2.72 0.89 -0.75; Ga -0.68 -0.26 2.91; O 1.10 0.03 2.95; O 2.22 -0.14 -2.28; O -1.51 -1.80 2.19; Ga -0.93 1.39 -2.78; Ga 0.45 3.19 -0.43; Ga -0.22 -2.98 1.27; O 0.49 3.15 1.39", "H's_wavenumbers_cm⁻¹": [3722, 763, 656], "trapped_electrons'_Kohn–Sham_level_eV": {"r²SCAN": -0.42, "HSE06": -1.06, "DD-PBE0": -2.06, "HISS": -1.63, "HSE06, relaxed": -1.14}, "formation_energy_eV": {"r²SCAN": 0.62, "HSE06": 0.4, "DD-PBE0": -0.07, "HISS": 0.07, "HSE06, relaxed": 0.37}, "of_which_the_images'_correction_in_r²SCAN_eV": 0.11, "to_add_for_a_free_energy_eV": {"for its H, against 0.05 bar of H₂": {"100 °C": 0.43}}, "relaxed_at_+1,_in_r²SCAN_at_the_lower_cutoff": {"over_the_form_given_at_+1_eV": 0.31, "film's_furthest_atom_from_its_first_place_Å": 1.22}}], "level_(+1/−1)_from_the_conduction_edge_eV": {"r²SCAN": 0.59, "HSE06": 0.37, "DD-PBE0": -0.09, "HISS": 0.05, "HSE06, relaxed": 0.33}, "that_level_with_each_form_at_−1_eV": {"searched as H⁻ on metal": {"r²SCAN": 0.81, "HSE06": 0.62, "DD-PBE0": 0.16, "HISS": 0.3, "HSE06, relaxed": 0.58}, "searched as a hydroxyl beside two trapped electrons": {"r²SCAN": 0.59, "HSE06": 0.37, "DD-PBE0": -0.09, "HISS": 0.05, "HSE06, relaxed": 0.33}}, "stable_charge_at_the_conduction_edge,_before_any_hop": {"r²SCAN": "+1", "HSE06": "+1", "DD-PBE0": "−1", "HISS": "+1", "HSE06, relaxed": "+1"}, "those_methods_agree_on_it": false, "note_on_the_runs": "A run of rough relaxations has up to four, with the time of all and the steps of the longest.", "run_times": ["rough r²SCAN relaxations of a search, in our DFT code, 32 runs (168 to 169 atoms): 54 to 645 s each on 8 vCPUs (AMD EPYC).", "relaxations with a learned potential, and not DFT, 2 runs (169 atoms): 5 to 6 s each on one shared H100.", "r²SCAN relaxation and single point, in our DFT code, 4 runs (168 to 169 atoms): 173 to 518 s each on 8 vCPUs (AMD EPYC, Intel Xeon).", "single points in HSE06, DD-PBE0, HISS, with the search for lower states, in our DFT code, 3 runs (168 to 169 atoms): 39 to 44 s each on one H200.", "HSE06 relaxation and single point, in our DFT code, 3 runs (168 to 169 atoms): 24 to 32 s each on one H200.", "r²SCAN force constants by finite differences, in our DFT code, 3 runs (169 atoms): 192 to 636 s each on 8 vCPUs (AMD EPYC, Intel Xeon).", "the molecule H₂ in each method, in our DFT code (2 atoms): 68 s on one H200.", "rough r²SCAN relaxations of a search, in our DFT code, 25 runs (168 to 169 atoms): 243 to 2,644 s each on 4 vCPUs (AMD EPYC, Intel Xeon).", "single points in HSE06, DD-PBE0, HISS, with the search for lower states, in our DFT code (169 atoms): 49 s on one H100.", "HSE06 relaxation and single point, in our DFT code (169 atoms): 24 s on one H100.", "single points in r²SCAN, HSE06, DD-PBE0, HISS, with the search for lower states, in our DFT code (168 atoms): 119 s on one H200.", "single points in HSE06, with the search for lower states, in our DFT code (168 atoms): 43 s on one H200."]}